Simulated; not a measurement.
{"material": "amorphous Al₅₁Hf₄₉ oxide", "family": "amorphous high-κ oxides", "design": {"base": "Al", "second": "Hf", "second_percent": 49, "third": null, "third_percent": 0, "fourth": null, "fourth_percent": 0, "nitrogen": 0}, "nominal_atomic_percent": {"Al": 18.58, "Hf": 17.85, "O": 63.57}, "method": "One cell of this glass, which learned potentials quenched from the melt and DFT then relaxed. One cell's values scatter about the glass's. Springs kept the hot anions from pairing. So fast a quench leaves more disorder than a real glass has, and the composition may really crystallise or unmix. VASP then calculated the cells in r²SCAN+rVV10 at one k-point, without spin. A learned potential proposes how the ions follow a strain or a field, and directions in which it slides are pinned. That can leave one cell's modulus a fifth too high. The moduli are Voigt's averages, an upper bound. Neighbours are counted within 1.32 times the cation's usual distance to its three nearest anions, and their means are over the cations. The mean bond length averages each kind of bond's median. The formation energy is from the elements' crystals and molecules, with no correction. The electrons' responses are plain r²SCAN's. The spectrum is of independent electrons on a finer mesh, with the empty bands raised by HSE06's shift. Tauc's line is fitted where α is 30,000 to 200,000 per cm, and no gap is given where it ends well below the cells' lowest transitions. The index is at 633 nm, from ε∞ in a finite field, with that spectrum's dispersion.", "check_against_measurements": {"summary": "Against measurements on dense films and bulk glasses of oxides and oxynitrides, this method's mean error, and its root-mean-square error in a change, were: density 1% low and 5% (45 cases); Young's modulus 18% low and 21% (29 cases); index 1% high and 3% (34 cases); dielectric constant κ 3% low and 37% (76 cases); Tauc gap 13% low and 23% (31 cases, and 1 with no value). Over amorphous materials of all sorts, they were 1% high and 2% for 50 bond lengths, and 1% high and 13% for 53 coordination numbers. No formation energy or thermal conductivity was compared.", "properties": {"density": {"bar": "met", "least_change_taken_as_resolved": "12%"}, "Young's modulus": {"bar": "missed, with an error in a change of 21% (23% among films), against a bar of 11% and 64% for predicting no change", "least_change_taken_as_resolved": "26%"}, "refractive index": {"bar": "missed, with an error in a change of 4.1% among films, against a bar of 3.5% and 19% for predicting no change", "least_change_taken_as_resolved": "7%"}, "dielectric constant κ": {"bar": "missed, with an error in a change of 37% (45% among films), against a bar of 15% and 90% for predicting no change", "least_change_taken_as_resolved": "57%"}, "Tauc gap": {"bar": "missed, with an error in a change of 23%, against a bar of 9% and 39% for predicting no change", "least_change_taken_as_resolved": "26%"}, "mean bond length": {"bar": "missed, with an error in a change of 2.7% among films, against a bar of 2% and 22% for predicting no change", "least_change_taken_as_resolved": "4%"}, "mean coordination number": {"bar": "missed, with an error in a change of 13% (15% among films), against a bar of 10% and 69% for predicting no change", "least_change_taken_as_resolved": "17%"}}}, "atoms_in_the_cell": {"Al": 18, "Hf": 17, "O": 61}, "density_g_per_cm3": 7.002, "youngs_modulus_gpa": 163.842, "mean_coordination": 5.6, "mean_bond_length_angstrom": 1.978, "formation_energy_ev_per_atom": -3.503, "static_dielectric_constant": 14.884, "refractive_index": 1.936, "tauc_gap_ev": 5.526, "bulk_modulus_gpa": 115.074, "shear_modulus_gpa": 64.878, "electronic_dielectric_constant": 3.663, "hse06_gap_between_levels_at_gamma_ev": 5.218, "failures": [], "structure_from_the_learned_potential": {"cubic_cell_side_angstrom": 10.25, "positions_angstrom": {"Al": [[7.788, 8.855, 8.408], [6.992, 5.976, 5.206], [6.783, 4.18, 2.974], [4.993, 7.757, 9.079], [4.38, 5.924, 6.833], [1.313, 3.959, 2.532], [7.956, 5.244, 0.282], [4.043, 9.294, 3.485], [4.682, 1.243, 6.548], [2.926, 8.838, 0.695], [5.26, 8.361, 6.023], [3.788, 1.961, 9.373], [6.84, 4.181, 7.499], [2.307, 6.009, 1.547], [10.006, 6.363, 7.335], [2.479, 1.46, 2.355], [9.025, 8.532, 5.711], [0.892, 9.263, 3.146]], "Hf": [[2.203, 9.123, 7.703], [0.737, 0.747, 10.119], [5.469, 6.936, 2.353], [9.298, 1.298, 6.918], [6.985, 0.818, 4.636], [5.001, 4.892, 10.107], [1.92, 6.909, 5.096], [9.152, 6.812, 3.311], [9.439, 1.828, 2.749], [1.936, 1.213, 5.378], [7.747, 9.499, 1.637], [7.749, 1.905, 9.66], [4.312, 3.705, 4.736], [9.565, 4.052, 5.42], [0.343, 4.076, 9.37], [10.073, 7.604, 0.18], [5.568, 1.707, 1.714]], "O": [[3.233, 5.421, 5.476], [3.984, 5.616, 1.58], [0.813, 0.745, 3.653], [9.814, 6.059, 9.164], [0.672, 10.243, 6.648], [0.024, 5.976, 5.274], [8.262, 8.436, 10.093], [0.181, 4.591, 7.4], [1.526, 5.814, 3.129], [6.011, 0.09, 2.928], [7.351, 7.697, 2.453], [5.261, 4.338, 6.7], [10.179, 2.134, 8.848], [5.642, 7.112, 0.3], [6.624, 5.138, 1.481], [8.847, 3.703, 0.064], [5.622, 10.072, 5.787], [2.349, 0.951, 9.019], [7.758, 2.672, 7.761], [8.261, 10.071, 5.94], [3.42, 0.675, 3.68], [7.53, 2.551, 2.593], [5.001, 1.503, 8.224], [5.035, 8.034, 4.186], [6.057, 2.913, 0.116], [9.149, 6.113, 1.347], [3.538, 8.778, 9.299], [0.047, 8.317, 4.485], [5.88, 6.746, 6.32], [0.707, 9.136, 9.326], [2.596, 3.075, 3.37], [4.317, 6.162, 8.591], [3.533, 3.692, 9.511], [1.847, 7.43, 0.723], [1.84, 10.018, 1.523], [3.587, 7.804, 6.554], [4.19, 8.577, 1.859], [3.344, 2.479, 5.994], [8.153, 5.058, 3.87], [10.157, 3.583, 3.476], [8.504, 2.217, 5.118], [5.716, 2.239, 5.284], [0.535, 2.501, 6.034], [8.893, 7.83, 7.349], [6.876, 5.075, 9.068], [6.1, 8.599, 8.03], [5.185, 3.251, 2.922], [6.642, 0.442, 0.43], [3.737, 1.506, 0.978], [9.882, 8.509, 2.043], [7.946, 7.44, 4.855], [8.373, 0.28, 8.497], [1.227, 7.381, 7.036], [1.38, 4.679, 0.835], [0.994, 2.225, 1.48], [7.949, 4.978, 6.378], [3.206, 0.079, 6.484], [8.504, 0.122, 3.306], [5.745, 5.383, 3.991], [9.1, 0.889, 0.884], [2.39, 8.492, 3.845]]}}, "structure_relaxed_by_dft": {"cubic_cell_side_angstrom": 10.216, "positions_angstrom": {"Al": [[7.767, 8.822, 8.372], [6.982, 5.973, 5.193], [6.751, 4.157, 2.974], [4.982, 7.726, 9.053], [4.355, 5.898, 6.813], [1.293, 3.956, 2.515], [7.937, 5.204, 0.287], [4.118, 9.308, 3.469], [4.675, 1.249, 6.529], [2.927, 8.818, 0.697], [5.249, 8.331, 6.022], [3.765, 1.956, 9.336], [6.824, 4.175, 7.474], [2.3, 6.003, 1.551], [9.962, 6.322, 7.293], [2.443, 1.462, 2.345], [9.027, 8.519, 5.697], [0.914, 9.23, 3.115]], "Hf": [[2.196, 9.092, 7.683], [0.72, 0.731, 10.066], [5.455, 6.901, 2.36], [9.276, 1.3, 6.892], [6.967, 0.821, 4.62], [4.976, 4.866, 10.084], [1.927, 6.918, 5.077], [9.144, 6.783, 3.305], [9.401, 1.823, 2.719], [1.944, 1.203, 5.35], [7.717, 9.449, 1.627], [7.697, 1.893, 9.619], [4.29, 3.702, 4.728], [9.538, 4.038, 5.399], [0.367, 4.046, 9.326], [10.04, 7.559, 0.169], [5.519, 1.694, 1.725]], "O": [[3.218, 5.401, 5.454], [3.965, 5.584, 1.59], [0.816, 0.751, 3.609], [9.771, 6.008, 9.13], [0.667, 10.189, 6.607], [0.022, 5.967, 5.262], [8.233, 8.4, 10.056], [0.201, 4.556, 7.365], [1.497, 5.829, 3.128], [5.945, 0.06, 2.939], [7.333, 7.657, 2.448], [5.243, 4.318, 6.685], [10.155, 2.119, 8.791], [5.631, 7.075, 0.301], [6.601, 5.105, 1.479], [8.82, 3.66, 0.067], [5.598, 10.038, 5.757], [2.342, 0.927, 8.969], [7.743, 2.671, 7.729], [8.228, 10.037, 5.929], [3.42, 0.702, 3.657], [7.472, 2.514, 2.61], [5.01, 1.504, 8.211], [5.031, 7.988, 4.182], [6.001, 2.902, 0.126], [9.122, 6.077, 1.348], [3.532, 8.748, 9.272], [0.075, 8.293, 4.46], [5.859, 6.714, 6.306], [0.692, 9.092, 9.281], [2.563, 3.071, 3.371], [4.284, 6.138, 8.569], [3.471, 3.684, 9.476], [1.843, 7.419, 0.723], [1.822, 9.986, 1.507], [3.57, 7.775, 6.536], [4.197, 8.557, 1.848], [3.333, 2.472, 5.991], [8.116, 5.037, 3.867], [10.1, 3.586, 3.443], [8.468, 2.224, 5.112], [5.7, 2.241, 5.267], [0.54, 2.483, 5.986], [8.866, 7.802, 7.326], [6.852, 5.05, 9.044], [6.076, 8.575, 7.993], [5.143, 3.254, 2.909], [6.603, 0.44, 0.446], [3.696, 1.504, 0.967], [9.852, 8.476, 2.03], [7.939, 7.432, 4.842], [8.355, 0.276, 8.479], [1.216, 7.348, 7.019], [1.359, 4.688, 0.838], [0.982, 2.23, 1.452], [7.943, 4.992, 6.377], [3.21, 0.081, 6.465], [8.469, 0.118, 3.297], [5.728, 5.366, 3.988], [9.062, 0.874, 0.87], [2.42, 8.499, 3.83]]}}, "run_times": ["melt and quench on the learned potential PET-MAD-S 1.6 (with VASP's single points, to correct its pressure), 4 runs (96 to 99 atoms): 5,983 to 6,423 s each on 4 vCPUs (AMD EPYC).", "r²SCAN+rVV10 relaxation in VASP, 6 runs (96 to 99 atoms): 186 to 414 s each on 16 vCPUs (AMD EPYC, Intel Xeon).", "r²SCAN response to a field in VASP, 4 runs (96 to 99 atoms): 713 to 1,411 s each on 16 vCPUs (AMD EPYC, Intel Xeon).", "r²SCAN+rVV10 force constants in VASP, 4 runs (96 to 99 atoms): 509 to 709 s each on 16 vCPUs (AMD EPYC, Intel Xeon).", "r²SCAN+rVV10 elastic constants in VASP, 6 runs (96 to 99 atoms): 682 to 1,381 s each on 16 vCPUs (AMD EPYC, Intel Xeon).", "HSE06 levels in VASP, 4 runs (96 to 99 atoms): 112 to 274 s each on 16 vCPUs (AMD EPYC, Intel Xeon).", "r²SCAN optical spectrum in VASP, 4 runs (96 to 99 atoms): 355 to 711 s each on 16 vCPUs (AMD EPYC, Intel Xeon).", "melt and quench on the learned potential PET-MAD-S 1.6, 2 runs (96 atoms): 3,528 to 3,591 s each on 4 vCPUs (Intel Xeon)."]}